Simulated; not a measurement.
{"formula": "BaLaMg4Pt2", "space_group": "Amm2", "property": "plasma frequency and Fermi velocity", "method": {"name": "r²SCAN", "program": "The DFT code and BoltzTraP2 26.3.1", "known_error": "In our tests on 28 metals, its plasma frequencies missed the measured ones by 13% in the median and were mostly too high, most of all in the magnets Fe and FeSn, at 1.7 and 2.6 times the measured."}, "notes": ["BoltzTraP2 interpolated the bands from 1212 irreducible k-points. The sums over the Fermi surface are at 300 K, without spin–orbit coupling. The plasma frequency is Drude's, unscreened. All electrons are taken to have one mean free path λ, which isn't calculated. Correlations that make electrons heavier are left out."], "values": {"plasma_frequency_eV": 3.13, "rms_fermi_velocity_1e5_m_per_s": 3.99, "resistivity_times_mean_free_path_1e-16_ohm_m2": 21.8, "lowest_plasma_frequency_eV": 2.36, "highest_plasma_frequency_eV": 3.89, "resistivity_times_mean_free_path_along_best_axis_1e-16_ohm_m2": 14.6, "resistivity_times_mean_free_path_along_worst_axis_1e-16_ohm_m2": 34.7}, "structure": {"cell": {"a": 8.299, "b": 4.327, "c": 11.04}, "sites": [["Ba", "2a", 0, 0, 0], ["La", "2b", 0.5, 0, 0.1156], ["Mg", "4c", 0.1946, 0, 0.721], ["Mg", "4c", 0.3115, 0, 0.3928], ["Pt", "2a", 0, 0, 0.2788], ["Pt", "2b", 0.5, 0, 0.8285]], "relaxed_in": "r²SCAN", "starting_structure": "a calculated one from the Open Quantum Materials Database"}, "ground_state": {"method": "r²SCAN", "program": "dft", "energy_above_hull_meV_per_atom": 28, "magnetic_order": "none"}, "notes_on_the_results": {"notes": ["The plasma frequency is 3.89 eV along b, 2.95 along a and 2.36 along c, with a root mean square of 3.13. On their own k-mesh, these sums have 0.58 states per eV and atom at the Fermi level.", "The resistivity times λ is 14.6 × 10⁻¹⁶ Ω m² along b, 25.0 along a and 34.7 along c, with a harmonic mean of 21.8."]}, "run_times": {"this_property": ["r²SCAN single point with band energies (8 atoms, 240 k-points, bands at 88 k-points): 32 s on 4 vCPUs (AMD EPYC).", "r²SCAN single point with band energies, 6 runs (8 atoms, 240 k-points): from 15 s (bands at 460 k-points) to 36 s (bands at 1,212 k-points) on 16 vCPUs (AMD EPYC), summing to 2.3 min.", "BoltzTraP2, band interpolation and Boltzmann transport, 4 runs (8 atoms, 5 bands): from 4 s (88 irreducible k-points) to 9 s (1,212 irreducible k-points) on 4 vCPUs (AMD EPYC), summing to 22 s.", "Together these used 41 vCPU-minutes."]}}